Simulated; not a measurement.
{"formula": "Ba3TiP3", "space_group": "Cmce", "property": "band gap", "method": {"name": "HSE06, without phonons or spin–orbit coupling", "program": "dft", "known_error": "In our tests HSE06 closed several narrow gaps, of up to 0.3 eV, and an optical one of 0.75 eV. A zero can also be false where the real crystal has a lower symmetry."}, "notes": ["The run keeps the crystal's symmetry, so it could miss a gap that needs orbitals or charges to order."], "caution": "The crystal's structure or ground state is in some doubt; see the notes after the results.", "structure": {"cell": {"a": 19.279, "b": 6.841, "c": 12.993}, "sites": [["Ba", "8f", 0, 0.1517, 0.1619], ["Ba", "16g", 0.1773, 0.1786, 0.8671], ["Ti", "8d", 0.4173, 0, 0], ["P", "8f", 0, 0.2078, 0.4102], ["P", "16g", 0.1544, 0.183, 0.6179]], "relaxed_in": "r²SCAN+rVV10", "starting_structure": "a calculated one from the Alexandria database"}, "values": {"band_gap_eV": 0.0, "sizes_of_the_largest_moments_within_atomic_spheres_μB": {"Ti": 0.51}}, "ground_state": {"method": "r²SCAN+rVV10", "program": "dft", "energy_above_hull_meV_per_atom": 34, "band_gap_eV": 0.0, "magnetic_order": "ferromagnetic", "kind_of_order_is_decided_in_this_method": false}, "notes_on_the_results": {"notes": ["It isn't counted as a half-metal in HSE06: the minority spin has a gap of 1.69 eV, but the Fermi level lies at or beyond its upper edge.", "The remaining notes are on the crystal's structure and ground state.", "The magnetic order is undecided, since the lowest states are too close to rank with confidence. DFT often gives a metal weak moments that the real one lacks, so this one's may not be real.", "The ground state's Fermi level lies about 0.3 eV above a gap of about 0.4 eV, with 2 electrons between them for every 28 atoms."]}, "run_times": {"this_property": ["HSE06 single point with band energies (28 atoms, 12 k-points, bands at 10 k-points, spin-polarised): 2.2 min on 32 vCPUs (Intel Xeon).", "HSE06 single point (28 atoms, 12 k-points, spin-polarised): 76 s on 32 vCPUs (Intel Xeon).", "Together these used 1.8 vCPU-hours."]}}